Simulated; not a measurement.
{"step": "Mo((CH3)3CN)2(CH3NCH2)(N(CH3)2)* → Mo((CH3)3CN)2(N(CH3)2)* + CH3NCH2*", "face": "Mo(111)", "about": "Part of a network of reactions for the thermal atomic layer deposition of Mo on itself. The slab was cut from the crystal at rev-vdW-DF2's lattice (a = 3.149 Å), and is 9.7 Å thick, with its lowest 50% of atoms held. In rev-vdW-DF2 its surface energy is 8% above that of the lowest face that was tried, (110). In rev-vdW-DF2's tests of this slab with Cl, CO and an adatom, a finer k-mesh than the energies' moved an energy of adsorption by up to 0.03 eV (1.5%), a wider cell (where the site was the same) by 0.010 eV (0.6%), and more held layers by 0.06 eV (3.7%), where the percentages are of those energies' mean size.", "method": "Plane-wave PAW DFT in our DFT code. rev-vdW-DF2 made the structures and vibrations, from starts that learned potentials proposed, and r²SCAN+rVV10, optB88-vdW and RPBE are single points on those structures. optB88-vdW is close kin to rev-vdW-DF2, so their agreement shows little, and RPBE has no dispersion, so it binds large fragments too weakly. A star marks what is adsorbed. Each fragment is alone in its cell on a clean face, where a film that grows is crowded and rough. Energies are electronic, with no zero-point energy unless they say so. The slab is Mo108, with its lowest 54 atoms held, in a cell of 1.55 nm² by 27.5 Å, with a dipole correction. Its k-mesh is 2×2 shifted for structures and 2×2 shifted for energies, which are extrapolated from a Gaussian smearing of 0.2 eV. Each energy had a search for lower electronic states. rev-vdW-DF2's also tested for a magnet, and the other methods have spin only where it found one. Wavenumbers are with the slab held still, so by the reduced mass the stretch of a bond to one of its atoms is too low, by up to about half where that atom is much the lighter. Reactants and products are each at their lowest found, and apart, from runs that aren't among those timed here. Atoms count as bonded within 1.22 times the sum of their covalent radii plus 0.1 Å, and hollows of different stacking aren't told apart.", "search": "The learned potential PET-MAD began 18 scans and 40 guesses with the bonds half made, and refined the lowest, which it also tried at 24 other places. Another learned potential climbed from 32 copies of the lowest tops. DFT tried 3 of the lowest paths, and a lower one may exist. Moves between sites and conformers are taken to be faster than the step. One calculator jumped between all these structures, which is the likely cause of any warning on its trajectory's energy.", "known_errors": ["Against 15 barriers of small molecules on Ru, Rh, Ir and NiAl, derived from measurements (three are those of functionals that match molecular beams, one of them RPBE), the mean absolute error was 0.41 eV (46% of the mean size) in rev-vdW-DF2, 0.50 (55%) in r²SCAN+rVV10, 0.35 (39%) in optB88-vdW and 0.16 (18%) in RPBE. On average rev-vdW-DF2 put the 7 from the gas 0.56 eV (77%) too low, the 5 splittings on the surface 0.29 eV (31%) too low and the 3 recombinations 0.28 eV (22%) too high. In rev-vdW-DF2, 29 differences between them of over 0.2 eV (0.87 on average) were 58% off, and 86% had the right sign. So rev-vdW-DF2 missed our pass mark (0.2 eV and 25%, with differences under 50% off and 85% right in sign). RPBE met it. Trends between faces are barely tested. No measured case had a halogen, a precursor or a large ligand, or was on Mo or a silicide.", "In all 26 whole reactions that were checked against tabulated enthalpies (of metal halides, carbonyls and RuO₄), all four methods put the way from the gaseous precursor to the film too far uphill, by a mean 1.6 to 1.9 eV a molecule (47% to 57% of the mean size). Their spread doesn't show this error, and how it's shared among the steps is unknown.", "A random 162 steps were searched again on PET-MAD alone, about three times as hard and from another seed. In rev-vdW-DF2 its top was over 0.1 eV lower (about 14% of a typical barrier) in 24, and that much higher in 11. Only 10 of the lower ones were converged saddles that lead to the products, and those were at most 0.5 eV lower.", "As a test of the program alone, VASP made r²SCAN+rVV10 single points on the same structures for 1099 steps of smaller fragments without spin. Its barriers differed from our DFT code's by a mean 0.004 eV (0.6% of their mean size), and by at most 0.03."], "outcome": "The top is a saddle that was converged on DFT's forces, with a negative curvature along its mode. DFT relaxations from its two sides gave the structures before and after it. Those could stop at 0.05 eV/Å, so either may be a shelf and no true minimum.", "top_above_the_reactants_eV": {"rev-vdW-DF2": 0.16, "r²SCAN+rVV10": 0.13, "optB88-vdW": 0.16, "RPBE": 0.05, "range": "0.11 eV, 88% of their mean size (0.03 eV without RPBE)"}, "reaction_energy_eV": {"rev-vdW-DF2": -1.24, "r²SCAN+rVV10": -1.22, "optB88-vdW": -1.33, "RPBE": -2.09, "range": "0.87 eV, 59% of their mean size (0.11 eV without RPBE)", "signs": "agree"}, "rates": {"about": "By transition-state theory, at kT/h over the highest in free energy of the top and the two sides, with no tunnelling, diffusion or count of equivalent paths. Where two fragments meet, a constant is per site, and is to be multiplied by both coverages. The adsorbate's atoms vibrate harmonically on a rigid slab, with imaginary modes and those under 50 cm⁻¹ raised to that, which understates the entropy of what is loosely bound.", "°C": [200, 300, 400], "forward": {"rev-vdW-DF2_zero_point_change_to_the_top_eV": 0.0, "rev-vdW-DF2_prefactor_over_the_top_at_300_°C_per_s": "2.9e+12", "log10_rate_constant_per_s": {"rev-vdW-DF2": [10.7, 11.0, 11.2], "r²SCAN+rVV10": [11.0, 11.3, 11.4], "optB88-vdW": [10.7, 11.0, 11.2], "RPBE": [11.9, 12.0, 12.1], "range": [1.2, 1.0, 0.9], "range_without_RPBE": [0.3, 0.3, 0.2]}}, "backward": {"rev-vdW-DF2_zero_point_change_to_the_top_eV": -0.01, "rev-vdW-DF2_prefactor_over_the_top_at_300_°C_per_s": "1.5e+11", "log10_rate_constant_per_s": {"rev-vdW-DF2": [-3.6, -1.1, 0.7], "r²SCAN+rVV10": [-3.1, -0.6, 1.1], "optB88-vdW": [-4.5, -1.8, 0.1], "RPBE": [-11.4, -7.5, -4.8], "range": [8.3, 6.9, 5.9], "range_without_RPBE": [1.4, 1.2, 1.0]}}}, "in_rev-vdW-DF2": {"apart": {"Mo((CH3)3CN)2(CH3NCH2)(N(CH3)2)*": "Mo to 7 Mo; C to 2 Mo; N to 1 Mo (×2); N to 2 Mo (×2); C to 1 Mo (×2); H to 1 Mo (×2)", "Mo((CH3)3CN)2(N(CH3)2)*": "Mo to 7 Mo; N to 2 Mo; N to 1 Mo (×2)", "CH3NCH2*": "C to 2 Mo; N to 2 Mo"}, "along_the_path": {"before": {"eV_against_the_top_on_the_structures_mesh": -0.03, "parting_Mo1–N5_Å": 2.43, "bonded": "Mo to 7 Mo; C to 2 Mo; N to 1 Mo (×2); C to 1 Mo (×3); H to 1 Mo (×2); N to 2 Mo (×2)"}, "top": {"eV_against_the_top_on_the_structures_mesh": 0.0, "parting_Mo1–N5_Å": 2.81, "bonded": "Mo to 7 Mo; C to 2 Mo; H to 1 Mo (×3); N to 1 Mo (×2); C to 1 Mo (×3); N to 2 Mo (×2)"}, "after": {"eV_against_the_top_on_the_structures_mesh": -0.08, "parting_Mo1–N5_Å": 3.58, "bonded": "Mo to 6 Mo; C to 2 Mo; H to 1 Mo (×3); N to 1 Mo (×2); C to 1 Mo (×3); N to 2 Mo (×2)"}}, "at_the_top": {"bonds_to_the_slab_Å": {"Mo1–Mo(s)": [2.63, 2.7, 2.86, 2.94, 3.14, 3.24, 3.4], "C2–Mo(s)": [2.26, 2.42], "H3–Mo(s)": [2.12], "N5–Mo(s)": [2.06], "C10–Mo(s)": [2.6], "H11–Mo(s)": [2.13], "N23–Mo(s)": [2.1, 2.18], "C29–Mo(s)": [2.63], "N37–Mo(s)": [2.11, 2.12], "C38–Mo(s)": [2.52], "H40–Mo(s)": [2.14], "N42–Mo(s)": [2.21]}, "own_bonds_Å": {"C2–H3": 1.15, "C2–N5": 1.46, "N5–C6": 1.47, "C10–C14": 1.54, "C14–C15": 1.53, "C14–C19": 1.54, "Mo1–N23": 2.14, "C14–N23": 1.5, "C24–C28": 1.54, "C28–C29": 1.54, "C28–C33": 1.54, "Mo1–N37": 2.12, "C28–N37": 1.5, "Mo1–N42": 2.19, "C38–N42": 1.47, "N42–C43": 1.47}, "bader_charge_e": -2.39, "bader_charges_e": {"Mo1": 0.99, "C2": -0.06, "N5": -1.08, "C6": 0.3, "C10": -0.07, "C14": 0.35, "C15": 0.01, "C19": -0.0, "N23": -1.2, "C24": 0.02, "C28": 0.34, "C29": -0.06, "C33": -0.01, "N37": -1.16, "C38": 0.23, "N42": -1.1, "C43": 0.31}, "work_function_eV": {"clean": 4.27, "with_it": 3.1}, "d_band_centre_of_the_bonded_atoms_when_clean_eV": -0.15, "largest_move_of_a_slab_atom_Å": 0.24, "wavenumbers_cm-1": "26i 50 75 84 97 120 130 146 148 157 161 163 166 182 192 199 205 207 219 225 237 239 247 257 271 274 276 283 298 302 308 347 352 368 383 396 412 418 449 469 483 496 504 521 535 544 558 559 593 761 766 858 864 877 880 881 882 889 905 950 958 977 981 1000 1021 1022 1026 1052 1059 1087 1091 1098 1125 1132 1134 1170 1183 1184 1186 1203 1276 1279 1287 1320 1335 1337 1348 1350 1359 1380 1387 1389 1396 1405 1411 1413 1419 1422 1424 1431 1432 1443 1444 1448 1451 1456 1488 1511 1521 2473 2596 2677 2702 2795 2846 2854 2855 2888 2903 2906 2919 2927 2932 2950 2951 2959 2961 2965 2971 2977 2977 2987 3034 3045 3072 3075 3077 3083", "structure_Å": "Mo1 0.00 0.00 1.26; C2 -3.28 -1.20 1.47; H3 -4.40 -1.16 1.68; H4 -2.89 -1.97 2.15; N5 -2.77 0.14 1.75; C6 -3.47 0.81 2.85; H7 -4.56 0.62 2.77; H8 -3.13 0.47 3.85; H9 -3.34 1.91 2.80; C10 -0.34 4.32 2.42; H11 0.45 4.98 1.99; H12 -0.62 4.81 3.37; H13 -1.27 4.25 1.80; C14 0.27 2.93 2.65; C15 -0.52 2.23 3.77; H16 -1.60 2.31 3.58; H17 -0.26 1.16 3.83; H18 -0.30 2.69 4.74; C19 1.71 3.20 3.13; H20 2.18 2.30 3.55; H21 2.32 3.57 2.29; H22 1.71 3.96 3.92; N23 0.26 2.12 1.40; C24 2.26 -0.41 3.91; H25 1.55 -1.23 4.06; H26 2.98 -0.44 4.75; H27 1.70 0.53 3.99; C28 3.00 -0.51 2.57; C29 3.76 -1.86 2.50; H30 3.16 -2.65 2.00; H31 4.02 -2.25 3.50; H32 4.75 -1.70 2.00; C33 4.10 0.57 2.57; H34 4.74 0.46 3.46; H35 3.70 1.59 2.55; H36 4.72 0.45 1.67; N37 2.08 -0.34 1.40; C38 0.66 -3.06 2.45; H39 0.10 -3.94 2.83; H40 1.17 -3.36 1.50; H41 1.49 -2.85 3.15; N42 -0.26 -1.92 2.27; C43 -1.05 -1.83 3.51; H44 -1.68 -2.73 3.66; H45 -0.38 -1.75 4.38; H46 -1.69 -0.94 3.50; Mo(s) -0.27 0.07 -1.43; Mo(s) -2.51 -1.26 -0.65; Mo(s) 2.00 -1.19 -0.53; Mo(s) -0.28 2.67 -0.56; Mo(s) -0.35 -2.62 0.18; Mo(s) -2.58 1.38 0.11; Mo(s) 1.95 1.41 0.21; Mo(s) -4.77 -2.44 0.02; Mo(s) -0.32 5.38 0.04; Mo(s) 4.32 -2.58 0.04"}}, "notes": ["Whatever has over nine atoms other than H is in a wider cell than the rest. Each energy is taken against its own cell's clean slab."], "run_times": ["a search for a fragment's poses with the learned potential PET-MAD (154 atoms): 1,504 s on 16 vCPUs (AMD EPYC).", "a search for a step's saddles with the learned potential PET-MAD (154 atoms): 2,274 s on 16 vCPUs (Intel Xeon).", "rev-vdW-DF2 search for a saddle and its ends in our DFT code, with the learned potential PET-MAD choosing the steps (154 atoms): 3,670 s on 16 vCPUs (AMD EPYC).", "rev-vdW-DF2 relaxation of a slab in our DFT code (108 atoms): 110 s on 16 vCPUs (AMD EPYC).", "rev-vdW-DF2 single point on a slab in our DFT code, with a search for lower electronic states, 3 runs (108 to 154 atoms): 54 to 753 s each on 16 vCPUs (AMD EPYC).", "r²SCAN+rVV10 single point on a slab in our DFT code, with a search for lower electronic states, 2 runs (108 to 154 atoms): 330 to 448 s each on 16 vCPUs (AMD EPYC, Intel Xeon).", "optB88-vdW single point on a slab in our DFT code, with a search for lower electronic states, 2 runs (108 to 154 atoms): 64 to 105 s each on 16 vCPUs (AMD EPYC).", "RPBE single point on a slab in our DFT code, with a search for lower electronic states, 2 runs (108 to 154 atoms): 70 to 95 s each on 16 vCPUs (AMD EPYC, Intel Xeon).", "searches for saddles and their ends with a learned potential, and not DFT (154 atoms): 33 s on one shared H100.", "rev-vdW-DF2 force constants of an adsorbate by finite differences in our DFT code, 8 runs (154 atoms): 1,142 to 3,029 s each on 16 vCPUs (AMD EPYC, Intel Xeon)."]}